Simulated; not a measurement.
{"formula": "CsNa2SbS4", "space_group": "I-42m", "property": "electric field gradients and quadrupole couplings", "method": {"name": "r²SCAN+rVV10", "program": "dft", "known_error": "In our tests on 74 crystals, 83 quadrupole couplings of various elements lay typically 10% from the measured ones, and within 25% four times in five, though small ones can be far off."}, "notes": ["The gradients are for atoms at rest. Vzz is the tensor's principal value of largest size. A coupling is the size of eQVzz/h, for the isotope's tabulated quadrupole moment Q (Stone, IAEA, INDC(NDS)-0833, 2021).", "Spin–orbit coupling is left out, which can move the gradients at and beside Sb. In our tests it moved some heavy elements' by next to nothing, and Bi's in Bi₂Se₃ by over half.", "The remaining notes are on the crystal's structure and ground state.", "The gap in r²SCAN+rVV10 is typically 20 to 30% too narrow, by our tests."], "structure": {"cell": {"a": 7.313, "c": 8.759}, "sites": [["Cs", "2a", 0, 0, 0], ["Na", "4d", 0, 0.5, 0.25], ["Sb", "2b", 0, 0, 0.5], ["S", "8i", 0.1873, 0.1873, 0.3497]], "relaxed_in": "r²SCAN+rVV10", "starting_structure": "a calculated one from the Alexandria database"}, "values": {"sites": {"Cs": {"Vzz_1e21_V_per_m2": -2.24, "asymmetry": 0.0, "isotope": "133Cs", "quadrupole_coupling_size_MHz": 0.185, "highest_NQR_line_MHz": 0.04}, "Na": {"Vzz_1e21_V_per_m2": 1.3, "asymmetry": 0.0, "isotope": "23Na", "quadrupole_coupling_size_MHz": 3.28, "highest_NQR_line_MHz": 1.64}, "Sb": {"Vzz_1e21_V_per_m2": 0.148, "asymmetry": 0.0, "Vzz_axis": "along c", "isotope": "121Sb", "quadrupole_coupling_size_MHz": 1.94, "highest_NQR_line_MHz": 0.581}, "S": {"Vzz_1e21_V_per_m2": 19.3, "asymmetry": 0.09, "isotope": "33S", "quadrupole_coupling_size_MHz": 32.4, "highest_NQR_line_MHz": 16.2}}}, "ground_state": {"method": "r²SCAN+rVV10", "program": "dft", "energy_above_hull_meV_per_atom": 3, "magnetic_order": "none"}, "notes_on_the_results": {"notes": ["By Löwdin's projections, Sb's p orbital along the axis of Vzz holds 0.83 electrons, and the two across it 0.82 each on average. These counts move charge from anions to cations, so they compare only between sites with like neighbours, and to about 0.03 electron. In our tests an imbalance of under 0.2 electron followed the gradient poorly."]}, "run_times": {"this_property": ["r²SCAN+rVV10 single point with electric field gradients (8 atoms, 192 k-points): 29 s on 4 vCPUs (Intel Xeon).", "r²SCAN+rVV10 single point (8 atoms, 192 k-points): 34 s on 4 vCPUs (Intel Xeon).", "Together these used 4.2 vCPU-minutes."]}}